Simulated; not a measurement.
{"formula": "K2NiF5", "space_group": "P4/mmm", "property": "band gap", "method": {"name": "HSE06, without phonons or spin–orbit coupling", "program": "dft", "known_error": "In our tests on 44 magnetic insulators of 3d metals, HSE06 missed the measured gap, mostly an edge of absorption, by 0.7 eV on average, and was usually too wide."}, "notes": ["Whether the gap is direct is judged in the zone of the magnetic cell, which is twice as large as the crystal's primitive cell and folds its bands.", "Excitations within a partly filled d shell can absorb light far below this gap.", "The remaining notes are on the crystal's structure and ground state.", "r²SCAN+U can choose the wrong magnetic order, or give one to a crystal that really has none."], "structure": {"cell": {"a": 5.714, "c": 3.937}, "sites": [["K", "2e", 0, 0.5, 0.5], ["Ni", "1a", 0, 0, 0], ["F", "1b", 0, 0, 0.5], ["F", "4j", 0.2246, 0.2246, 0]], "relaxed_in": "r²SCAN+U (U = 2.4 eV on Ni)", "starting_structure": "a calculated one, made by putting other elements into a structure from the Materials Project or the Crystallography Open Database and relaxing it with the learned potential PET-OMat"}, "values": {"band_gap_eV": 3.67, "gap_type": "indirect, but nearly direct", "least_direct_gap_eV": 3.7, "sizes_of_the_largest_moments_within_atomic_spheres_μB": {"Ni": 0.85}}, "ground_state": {"method": "r²SCAN+U", "program": "dft", "energy_above_hull_meV_per_atom": 1, "band_gap_eV": 1.88, "magnetic_order": "antiferromagnetic"}, "run_times": {"this_property": ["HSE06 single point with band energies (16 atoms, 3×3×3 k-mesh, bands at 5 k-points, spin-polarised): 24 s on 16 vCPUs (AMD EPYC)."]}}